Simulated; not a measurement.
{"subject": "A step of wet etching: the In–O bond of In(OH)₂(H₂O)–OSn(OH)₃, attacked in water by HF₂⁻, with 3 further water molecules", "context": "The cluster is a free molecule that stands for one site of an oxide of In, Ga, Zn or Sn, such as IGZO or ITO, with no lattice to hold it. A metal starts with at most four neighbours here, fewer than it has in many solids, and so may react far more easily than its film. Its levels include its uptake of water, which is taken to be fast, so they aren't like for like with a nonmetal's. It can take up only the case's own few waters, which it shares with any second metal, so it may still have too few. The etchant is met in buffered and dilute HF. Clusters and etchants are crossed systematically, so this needn't be a workable etch, and one step's rate isn't a film's etch rate.", "cluster_smiles": "[OH][Sn]([OH])([OH])[O:2][In:1]([OH])([OH])<-[OH2]", "etchant_smiles": "[F-:3].F", "numbered_atoms": "1 is the centre, 2 leaves it, and 3 or an atom like it attacks. Protons on N, O, S and halogens are free to move, so the names are of the starting forms.", "total_charge": -1, "method": {"search": "A learned potential (OrbMol-v2), with a correction for the solvent that we fitted to DFT, searched at random for the complexes, intermediates and saddles, with protons passing directly or by way of the other molecules. It kept only paths on which the named etchant breaks the named bond, though a water may bind the centre too, and which leave the cluster's other bonds whole. So an attack by another of the molecules, on another bond or on a capping group may be faster. It also left out structures with a further bridge to a metal, which can be much lower. Most of that search ran on a quicker network that we taught to copy the potential, which then refined the lowest. A second search tried more of the waters on each metal, and other ways of sharing them and their protons, at the minima and saddles of the likelier paths, and a third did so again at those that then seemed to decide the barrier. DFT converged those that seemed clearly lower, and ωB97M-V chose among them. B3LYP-D4 binds each of a metal's ligands about 10 kJ/mol more weakly than ωB97M-V. That, and its liking for H₃O⁺, were then allowed for in choosing those forms, the paths and the side wells. All structures are closed shells, so no path by way of radicals, or of the solid's own electrons and holes, was searched.", "structures_and_vibrations": "B3LYP-D4 in PySCF, in a C-PCM continuum of water with SMD's radii (but at least 2 Å for metals), then converged the lowest candidates, followed each saddle downhill to both its ends by relaxations in short steps, and gave the vibrations, by differences of its forces. Its basis is def2-SVP on H to F, and def2-TZVP on heavier atoms without the main groups' f functions, with diffuse functions on N, chalcogens and halogens. Every structure, vibration and energy here is from DFT or beyond. ", "energies": "Final energies are single points by PySCF, in the def2-TZVPD basis with density fitting, in SMD's continuum of water at 25 °C, with SMD18's radii for Br and I and at least 2 Å for each metal. Elements past Kr have def2's scalar-relativistic core potentials, and there is no other relativity, no spin–orbit coupling and no counterpoise correction. The second continuum is C-PCM, with 1.2 times the van der Waals radii (1.32 Å for H, and at least 2.4 Å for metals) and no surface tensions. The values in a vacuum are on the same structures. There most ions with two or more negative charges don't bind their last electrons, which only the basis holds in. CCSD(T) is a composite estimate of its basis limit in a vacuum, with ωB97M-V's solvation energy added: Hartree–Fock in quadruple zeta, MP2's correlation extrapolated from triple and quadruple zeta (both by PySCF), and Psi4's DLPNO-CCSD(T) less its local MP2 in triple zeta, with its normal cut-offs, but for a tight one on pairs and looser ones on triples. The bases are jun-cc-pV(n+d)Z for H, B to F and Al to Cl, cc-pwCVnZ for the d block, and aug-cc-pwCVnZ less its highest diffuse shell for the heavier p block, with core potentials from Cu on. The d block's outer cores and the heavier p block's d shells are correlated, and other cores are frozen. On 14 small reactions of ours, the local approximation was 0.014 eV (0.6% of their mean size) from canonical CCSD(T) on average, and at most 0.04 eV (3%), and bound every complex a little too weakly.", "charges_and_bond_orders": "Charges, Wiberg's bond orders (both in intrinsic atomic orbitals) and frontier levels are ωB97M-V's in SMD. Atoms are numbered by their lines in that point's own structure, and angles are in degrees.", "free_energies": "A free energy adds to each method's energy the zero-point and thermal terms of a rigid rotor and harmonic oscillator, with Grimme's free-rotor entropy for soft modes, at 1 mol/L. Each state is the lowest arrangement that was found for it, with no symmetry number or entropy of conformers, so values are for one bond. Changes of conformer and of hydrogen bonds, the moves of protons away from an intermediate's centre or within the reactants' and products' complexes, and a metal's uptake of water are all taken to be fast.", "barriers_and_rates": "The barrier is the largest rise in free energy along the path, from the separate reactants, their complex, or any intermediate that is reached before that rise's top. B3LYP-D4, with estimated thermal terms, judges which minima off the path are so reached. But where such a minimum seemed deep enough to raise the barrier, and its way in lay within about 30 kJ/mol of that top, ωB97M-V at 25 °C settles it for all methods. Every method's barrier is along the path that is lowest by ωB97M-V, which needn't be its own lowest. Rates are Eyring's, with no tunnelling or recrossing. The continuum is that of pure water at 25 °C at every temperature, which is a rough stand-in for a hot or concentrated bath, and its own entropy is counted in the energy. Bringing molecules together costs a gas's entropy here, so a barrier from the separate reactants probably grows too fast with temperature, by roughly 15 kJ/mol in 100 K, and these rates give no reliable activation energy."}, "known_errors": "These calculations missed their check against measurements, in every method. On 31 measured rates of molecules in water, ωB97M-V's barriers are 13 kJ/mol (17%) off on average, which is over a hundredfold in rate. It orders 49 of 53 clearly different pairs of molecules' rates rightly, but its differences are about as far off as the measured ones are large. Against 19 etch rates of Si, Ge and their compounds, each taken as one site's barrier, it's 27 kJ/mol (30%) off, and orders only 16 of 21 clear pairs rightly, so it doesn't predict selectivities. Its 22 activation energies are 30 kJ/mol (51%) too low on average. No molecule tested an oxidation, fluoride's attack on Si, or any bond of Si or Ge but Si–O, and nothing tested HfO₂, ZrO₂, a low-k film or any III–V compound but AlN. For metals, ωB97M-V's barriers are 15 kJ/mol (29%) too low on average for eight exchanges on dissolved Al and Ga. Against nine etch rates of metals' oxides they are 44 (54%) too low, and order only 8 of 14 clear pairs rightly. In our own tests, three new searches in place of the one, with an earlier and less thorough way of following them up, moved 102 barriers by 4 kJ/mol (6%) on average, 13 of them by over 10, and by at most 26. Converging and vibrating the structures again in a triple-zeta basis on every atom moved 21 smaller cases' barriers by 1.2 kJ/mol (1.4%) on average, and by at most 4. The forces leave out the grid's response. Adding it, on a finer grid, moved 34 structures' free energies by 0.3 kJ/mol on average (0.4% of a typical barrier), and by at most 3.", "separate_reactants": {"about": "The zero of every level is the cluster alone at 1 mol/L, and the etchant together with its waters at 1 mol/L, each in the continuum. Its metal has taken up no more water there, so the other levels include any that it then binds. The etchant's waters are arranged as in a further search, for forms with fewer hydrogen bonds, whose softer vibrations lower the free energy. ", "cluster": {"centre": "In2", "centre's_charge": 1.65, "centre's_neighbours": [{"atoms": "In2–O5", "group": "O(Sn), which leaves", "length_ang": 2.065, "bond_order": 0.54, "charge": -1.06, "hydrogen_bonds_accepted": 0}, {"atoms": "In2–O1", "group": "OH", "length_ang": 2.043, "bond_order": 0.62, "charge": -0.99, "hydrogen_bonds_accepted": 0, "angle_from_the_leaving_atom": 113}, {"atoms": "In2–O3", "group": "OH", "length_ang": 2.045, "bond_order": 0.61, "charge": -0.99, "hydrogen_bonds_accepted": 0, "angle_from_the_leaving_atom": 114}, {"atoms": "In2–O4", "group": "OH₂", "length_ang": 2.231, "bond_order": 0.3, "charge": -0.74, "hydrogen_bonds_accepted": 0, "angle_from_the_leaving_atom": 101}], "highest_filled_eV": -10.721, "lowest_empty_eV": -0.364}, "etchant_with_its_waters": {"molecules": "HF₂⁻ + 3 H₂O", "highest_filled_eV": -11.33, "imaginary_modes_counted_as_real_per_cm": ["52i"]}}, "mechanism": "binding first: the metal takes a new group, beside its waters or in place of one, and the bond breaks afterwards", "lowest_path_found": [{"point": "the reactants' complex", "molecules": "InSnH₁₄O₁₀⁺ + 2 F⁻", "free_energy_at_25_C_kJ_per_mol": {"ωB97M-V": -82.5, "PBE0-D3(BJ)": -71.6, "r²SCAN-D4": -101.3, "LC-ωPBE-D3(BJ)": -77.9, "ωB97M-V in C-PCM": -94.5}, "energy_without_thermal_terms_by_ωB97M-V_kJ_per_mol": -179.0, "centre": "In6", "centre's_charge": 1.65, "centre's_neighbours": [{"atoms": "In6–O5", "group": "OH(Sn), which leaves", "length_ang": 2.114, "bond_order": 0.43, "charge": -0.88, "hydrogen_bonds_accepted": 0}, {"atoms": "In6–O7", "group": "OH₂", "length_ang": 2.171, "bond_order": 0.35, "charge": -0.76, "hydrogen_bonds_accepted": 0, "angle_from_the_leaving_atom": 116}, {"atoms": "In6–O8", "group": "OH₂", "length_ang": 2.223, "bond_order": 0.32, "charge": -0.76, "hydrogen_bonds_accepted": 0, "angle_from_the_leaving_atom": 84}, {"atoms": "In6–O9", "group": "OH", "length_ang": 2.043, "bond_order": 0.63, "charge": -0.98, "hydrogen_bonds_accepted": 0, "angle_from_the_leaving_atom": 126}, {"atoms": "In6–O12", "group": "OH₂", "length_ang": 2.22, "bond_order": 0.33, "charge": -0.77, "hydrogen_bonds_accepted": 0, "angle_from_the_leaving_atom": 90}]}, {"point": "saddle 1", "what": "Between the two ends of its descents, In6–F11 forms and H21 moves from F11 to F10.", "unstable_mode_per_cm": "60i", "that_mode_mostly_changes": ["In6–F11"], "free_energy_at_25_C_kJ_per_mol": {"ωB97M-V": -67.2, "PBE0-D3(BJ)": -51.3, "r²SCAN-D4": -82.8, "LC-ωPBE-D3(BJ)": -58.6, "ωB97M-V in C-PCM": -91.0}, "energy_without_thermal_terms_by_ωB97M-V_kJ_per_mol": -151.7, "centre": "In6", "centre's_charge": 1.59, "centre's_neighbours": [{"atoms": "In6–O5", "group": "OH(Sn), which leaves", "length_ang": 2.129, "bond_order": 0.4, "charge": -0.88, "hydrogen_bonds_accepted": 0}, {"atoms": "In6–O7", "group": "OH", "length_ang": 2.093, "bond_order": 0.48, "charge": -0.92, "hydrogen_bonds_accepted": 1, "angle_from_the_leaving_atom": 96}, {"atoms": "In6–O9", "group": "OH", "length_ang": 2.05, "bond_order": 0.61, "charge": -0.99, "hydrogen_bonds_accepted": 0, "angle_from_the_leaving_atom": 143}, {"atoms": "In6–F11", "group": "FH", "length_ang": 2.925, "bond_order": 0.08, "charge": -0.6, "hydrogen_bonds_accepted": 1, "angle_from_the_leaving_atom": 63}, {"atoms": "In6–O12", "group": "OH₂", "length_ang": 2.251, "bond_order": 0.29, "charge": -0.76, "hydrogen_bonds_accepted": 0, "angle_from_the_leaving_atom": 86}, {"atoms": "In6–O14", "group": "OH₂", "length_ang": 2.289, "bond_order": 0.28, "charge": -0.74, "hydrogen_bonds_accepted": 0, "angle_from_the_leaving_atom": 88}], "other_changing_bonds": [{"atoms": "F10–H21", "length_ang": 1.191, "bond_order": 0.37}, {"atoms": "F11–H21", "length_ang": 1.101, "bond_order": 0.45}]}, {"point": "intermediate 1", "what": "an intermediate with the bond whole, and a new group other than water on the metal", "molecules": "InSnH₁₄O₁₀F + F⁻", "free_energy_at_25_C_kJ_per_mol": {"ωB97M-V": -111.5, "PBE0-D3(BJ)": -92.1, "r²SCAN-D4": -128.4, "LC-ωPBE-D3(BJ)": -103.8, "ωB97M-V in C-PCM": -135.9}, "energy_without_thermal_terms_by_ωB97M-V_kJ_per_mol": -207.4, "centre": "In6", "centre's_charge": 1.64, "centre's_neighbours": [{"atoms": "In6–O5", "group": "OH(Sn), which leaves", "length_ang": 2.142, "bond_order": 0.4, "charge": -0.88, "hydrogen_bonds_accepted": 0}, {"atoms": "In6–O7", "group": "OH₂", "length_ang": 2.24, "bond_order": 0.31, "charge": -0.76, "hydrogen_bonds_accepted": 0, "angle_from_the_leaving_atom": 172}, {"atoms": "In6–O8", "group": "OH₂", "length_ang": 2.211, "bond_order": 0.31, "charge": -0.77, "hydrogen_bonds_accepted": 0, "angle_from_the_leaving_atom": 87}, {"atoms": "In6–O9", "group": "OH₂", "length_ang": 2.213, "bond_order": 0.32, "charge": -0.77, "hydrogen_bonds_accepted": 0, "angle_from_the_leaving_atom": 93}, {"atoms": "In6–F10", "group": "F", "length_ang": 2.062, "bond_order": 0.45, "charge": -0.72, "hydrogen_bonds_accepted": 0, "angle_from_the_leaving_atom": 96}, {"atoms": "In6–O13", "group": "OH₂", "length_ang": 2.24, "bond_order": 0.3, "charge": -0.76, "hydrogen_bonds_accepted": 0, "angle_from_the_leaving_atom": 93}]}, {"point": "saddle 2", "what": "Between the two ends of its descents, In6–F11 forms and In6–O8 breaks.", "unstable_mode_per_cm": "129i", "that_mode_mostly_changes": ["In6–F11"], "free_energy_at_25_C_kJ_per_mol": {"ωB97M-V": -82.4, "PBE0-D3(BJ)": -55.2, "r²SCAN-D4": -97.5, "LC-ωPBE-D3(BJ)": -68.1, "ωB97M-V in C-PCM": -108.2}, "energy_without_thermal_terms_by_ωB97M-V_kJ_per_mol": -180.0, "centre": "In6", "centre's_charge": 1.62, "centre's_neighbours": [{"atoms": "In6–O5", "group": "OH(Sn), which leaves", "length_ang": 2.122, "bond_order": 0.41, "charge": -0.88, "hydrogen_bonds_accepted": 0}, {"atoms": "In6–O7", "group": "OH₂", "length_ang": 2.32, "bond_order": 0.25, "charge": -0.75, "hydrogen_bonds_accepted": 0, "angle_from_the_leaving_atom": 89}, {"atoms": "In6–O8", "group": "OH₂", "length_ang": 2.327, "bond_order": 0.24, "charge": -0.75, "hydrogen_bonds_accepted": 0, "angle_from_the_leaving_atom": 89}, {"atoms": "In6–O9", "group": "OH₂", "length_ang": 2.244, "bond_order": 0.29, "charge": -0.76, "hydrogen_bonds_accepted": 0, "angle_from_the_leaving_atom": 90}, {"atoms": "In6–F10", "group": "F", "length_ang": 2.041, "bond_order": 0.47, "charge": -0.71, "hydrogen_bonds_accepted": 0, "angle_from_the_leaving_atom": 174}, {"atoms": "In6–F11", "group": "F", "length_ang": 2.566, "bond_order": 0.16, "charge": -0.74, "hydrogen_bonds_accepted": 2, "angle_from_the_leaving_atom": 87}, {"atoms": "In6–O13", "group": "OH₂", "length_ang": 2.254, "bond_order": 0.29, "charge": -0.76, "hydrogen_bonds_accepted": 0, "angle_from_the_leaving_atom": 92}]}, {"point": "intermediate 2", "what": "an intermediate with the bond whole, and a new group other than water on the metal", "molecules": "InSnH₁₂O₉F₂⁻ + H₂O", "free_energy_at_25_C_kJ_per_mol": {"ωB97M-V": -137.8, "PBE0-D3(BJ)": -115.2, "r²SCAN-D4": -152.7, "LC-ωPBE-D3(BJ)": -128.3, "ωB97M-V in C-PCM": -170.2}, "energy_without_thermal_terms_by_ωB97M-V_kJ_per_mol": -232.8, "centre": "In6", "centre's_charge": 1.63, "centre's_neighbours": [{"atoms": "In6–O5", "group": "OH(Sn), which leaves", "length_ang": 2.16, "bond_order": 0.37, "charge": -0.89, "hydrogen_bonds_accepted": 0}, {"atoms": "In6–O7", "group": "OH₂", "length_ang": 2.232, "bond_order": 0.3, "charge": -0.77, "hydrogen_bonds_accepted": 0, "angle_from_the_leaving_atom": 90}, {"atoms": "In6–O8", "group": "OH₂", "length_ang": 2.258, "bond_order": 0.28, "charge": -0.75, "hydrogen_bonds_accepted": 0, "angle_from_the_leaving_atom": 88}, {"atoms": "In6–O9", "group": "OH₂", "length_ang": 2.233, "bond_order": 0.3, "charge": -0.76, "hydrogen_bonds_accepted": 0, "angle_from_the_leaving_atom": 84}, {"atoms": "In6–F10", "group": "F", "length_ang": 2.067, "bond_order": 0.44, "charge": -0.73, "hydrogen_bonds_accepted": 0, "angle_from_the_leaving_atom": 176}, {"atoms": "In6–F11", "group": "F", "length_ang": 2.072, "bond_order": 0.43, "charge": -0.73, "hydrogen_bonds_accepted": 0, "angle_from_the_leaving_atom": 92}]}, {"point": "saddle 3", "what": "Between the two ends of its descents, In6–O5 breaks.", "unstable_mode_per_cm": "72i", "that_mode_mostly_changes": ["O5–In6"], "free_energy_at_25_C_kJ_per_mol": {"ωB97M-V": -84.2, "PBE0-D3(BJ)": -67.0, "r²SCAN-D4": -100.9, "LC-ωPBE-D3(BJ)": -75.5, "ωB97M-V in C-PCM": -111.2}, "energy_without_thermal_terms_by_ωB97M-V_kJ_per_mol": -176.2, "centre": "In6", "centre's_charge": 1.66, "centre's_neighbours": [{"atoms": "In6–O5", "group": "OH(Sn), which leaves", "length_ang": 3.067, "bond_order": 0.06, "charge": -0.89, "hydrogen_bonds_accepted": 1}, {"atoms": "In6–O7", "group": "OH₂", "length_ang": 2.208, "bond_order": 0.32, "charge": -0.76, "hydrogen_bonds_accepted": 0, "angle_from_the_leaving_atom": 53}, {"atoms": "In6–O8", "group": "OH₂", "length_ang": 2.212, "bond_order": 0.32, "charge": -0.76, "hydrogen_bonds_accepted": 0, "angle_from_the_leaving_atom": 83}, {"atoms": "In6–O9", "group": "OH", "length_ang": 2.075, "bond_order": 0.52, "charge": -0.91, "hydrogen_bonds_accepted": 1, "angle_from_the_leaving_atom": 83}, {"atoms": "In6–F10", "group": "F", "length_ang": 2.096, "bond_order": 0.39, "charge": -0.68, "hydrogen_bonds_accepted": 1, "angle_from_the_leaving_atom": 86}, {"atoms": "In6–F11", "group": "F", "length_ang": 2.039, "bond_order": 0.47, "charge": -0.71, "hydrogen_bonds_accepted": 0, "angle_from_the_leaving_atom": 158}]}, {"point": "the products' complex", "molecules": "SnH₆O₆²⁻ + InH₈O₄F₂⁺", "free_energy_at_25_C_kJ_per_mol": {"ωB97M-V": -108.8, "PBE0-D3(BJ)": -86.6, "r²SCAN-D4": -124.2, "LC-ωPBE-D3(BJ)": -100.9, "ωB97M-V in C-PCM": -132.6}, "energy_without_thermal_terms_by_ωB97M-V_kJ_per_mol": -189.0, "centre": "In6", "centre's_charge": 1.66, "centre's_neighbours": [{"atoms": "In6–O5", "group": "OH(Sn), which leaves", "length_ang": 4.013, "bond_order": 0, "charge": -0.89, "hydrogen_bonds_accepted": 1}, {"atoms": "In6–O7", "group": "OH₂", "length_ang": 2.199, "bond_order": 0.32, "charge": -0.77, "hydrogen_bonds_accepted": 0}, {"atoms": "In6–O8", "group": "OH₂", "length_ang": 2.197, "bond_order": 0.33, "charge": -0.77, "hydrogen_bonds_accepted": 0}, {"atoms": "In6–O9", "group": "OH₂", "length_ang": 2.195, "bond_order": 0.33, "charge": -0.77, "hydrogen_bonds_accepted": 0}, {"atoms": "In6–F10", "group": "F", "length_ang": 2.066, "bond_order": 0.43, "charge": -0.73, "hydrogen_bonds_accepted": 0}, {"atoms": "In6–F11", "group": "F", "length_ang": 2.064, "bond_order": 0.44, "charge": -0.73, "hydrogen_bonds_accepted": 0}, {"atoms": "In6–O13", "group": "OH₂", "length_ang": 2.298, "bond_order": 0.25, "charge": -0.72, "hydrogen_bonds_accepted": 0}]}], "barrier": {"at_25_C_kJ_per_mol": {"ωB97M-V": 53.7, "PBE0-D3(BJ)": 48.2, "r²SCAN-D4": 51.7, "LC-ωPBE-D3(BJ)": 52.8, "ωB97M-V in C-PCM": 59.0}, "range_over_the_methods_kJ_per_mol": 10.8, "that_range_as_percent_of_ωB97M-V's_barrier": 20, "by_ωB97M-V_it_runs": "from intermediate 2 to saddle 3", "its_parts_by_ωB97M-V_kJ_per_mol": {"energy_in_a_vacuum": 14.9, "the_continuum": 41.7, "zero_point_energy": -3.4, "thermal_enthalpy": -1.3, "minus_T_times_entropy": 1.8}, "the_same_rise_by_the_structures'_B3LYP-D4_kJ_per_mol": 53.5}, "rates": [{"celsius": 25, "barrier_by_ωB97M-V_kJ_per_mol": 53.7, "log10_of_the_rate_per_second_with_1_mol_per_L_of_etchant": {"ωB97M-V": 3.4, "PBE0-D3(BJ)": 4.3, "r²SCAN-D4": 3.7, "LC-ωPBE-D3(BJ)": 3.5, "ωB97M-V in C-PCM": 2.5}}, {"celsius": 80, "barrier_by_ωB97M-V_kJ_per_mol": 54.2, "log10_of_the_rate_per_second_with_1_mol_per_L_of_etchant": {"ωB97M-V": 4.9, "PBE0-D3(BJ)": 5.7, "r²SCAN-D4": 5.1, "LC-ωPBE-D3(BJ)": 5.0, "ωB97M-V in C-PCM": 4.1}}], "another_path": {"mechanism": "binding first: the metal takes a new group, beside its waters or in place of one, and the bond breaks afterwards", "points": ["the reactants' complex", "saddle 1", "intermediate 1", "saddle 2", "intermediate 2", {"point": "saddle 4", "what": "Between the two ends of its descents, H21 moves from O9 to O13 and H24 moves from O13 to O5.", "unstable_mode_per_cm": "854i", "that_mode_mostly_changes": ["O5–H24", "O13–H24"], "free_energy_at_25_C_kJ_per_mol": {"ωB97M-V": -83.7, "PBE0-D3(BJ)": -69.2, "r²SCAN-D4": -110.1, "LC-ωPBE-D3(BJ)": -78.2, "ωB97M-V in C-PCM": -106.6}, "energy_without_thermal_terms_by_ωB97M-V_kJ_per_mol": -169.8, "centre": "In6", "centre's_charge": 1.62, "centre's_neighbours": [{"atoms": "In6–O5", "group": "OH(Sn), which leaves", "length_ang": 2.335, "bond_order": 0.24, "charge": -0.77, "hydrogen_bonds_accepted": 1}, {"atoms": "In6–O7", "group": "OH₂", "length_ang": 2.232, "bond_order": 0.31, "charge": -0.76, "hydrogen_bonds_accepted": 0, "angle_from_the_leaving_atom": 85}, {"atoms": "In6–O8", "group": "OH₂", "length_ang": 2.232, "bond_order": 0.3, "charge": -0.76, "hydrogen_bonds_accepted": 0, "angle_from_the_leaving_atom": 85}, {"atoms": "In6–O9", "group": "OH", "length_ang": 2.14, "bond_order": 0.43, "charge": -0.91, "hydrogen_bonds_accepted": 1, "angle_from_the_leaving_atom": 88}, {"atoms": "In6–F10", "group": "F", "length_ang": 2.075, "bond_order": 0.42, "charge": -0.73, "hydrogen_bonds_accepted": 0, "angle_from_the_leaving_atom": 86}, {"atoms": "In6–F11", "group": "F", "length_ang": 2.074, "bond_order": 0.43, "charge": -0.73, "hydrogen_bonds_accepted": 0, "angle_from_the_leaving_atom": 174}], "other_changing_bonds": [{"atoms": "O5–H24", "length_ang": 1.218, "bond_order": 0.41}, {"atoms": "O9–H21", "length_ang": 1.407, "bond_order": 0.27}, {"atoms": "O13–H21", "length_ang": 1.078, "bond_order": 0.57}, {"atoms": "O13–H24", "length_ang": 1.206, "bond_order": 0.42}]}, {"point": "intermediate 3", "what": "an intermediate with the bond whole, and a new group other than water on the metal", "molecules": "InSnH₁₂O₉F₂⁻ + H₂O", "free_energy_at_25_C_kJ_per_mol": {"ωB97M-V": -89.9, "PBE0-D3(BJ)": -69.5, "r²SCAN-D4": -105.6, "LC-ωPBE-D3(BJ)": -79.7, "ωB97M-V in C-PCM": -117.8}, "energy_without_thermal_terms_by_ωB97M-V_kJ_per_mol": -182.7, "centre": "In6", "centre's_charge": 1.62, "centre's_neighbours": [{"atoms": "In6–O5", "group": "OH₂(Sn), which leaves", "length_ang": 2.399, "bond_order": 0.2, "charge": -0.69, "hydrogen_bonds_accepted": 0}, {"atoms": "In6–O7", "group": "OH₂", "length_ang": 2.224, "bond_order": 0.31, "charge": -0.76, "hydrogen_bonds_accepted": 0, "angle_from_the_leaving_atom": 81}, {"atoms": "In6–O8", "group": "OH₂", "length_ang": 2.241, "bond_order": 0.29, "charge": -0.76, "hydrogen_bonds_accepted": 0, "angle_from_the_leaving_atom": 84}, {"atoms": "In6–O9", "group": "OH", "length_ang": 2.109, "bond_order": 0.49, "charge": -0.95, "hydrogen_bonds_accepted": 1, "angle_from_the_leaving_atom": 89}, {"atoms": "In6–F10", "group": "F", "length_ang": 2.075, "bond_order": 0.43, "charge": -0.73, "hydrogen_bonds_accepted": 0, "angle_from_the_leaving_atom": 171}, {"atoms": "In6–F11", "group": "F", "length_ang": 2.075, "bond_order": 0.42, "charge": -0.73, "hydrogen_bonds_accepted": 0, "angle_from_the_leaving_atom": 86}]}, {"point": "saddle 5", "what": "Between the two ends of its descents, In6–O5 breaks.", "unstable_mode_per_cm": "44i", "that_mode_mostly_changes": ["O5–In6"], "free_energy_at_25_C_kJ_per_mol": {"ωB97M-V": -83.4, "PBE0-D3(BJ)": -63.2, "r²SCAN-D4": -98.7, "LC-ωPBE-D3(BJ)": -72.8, "ωB97M-V in C-PCM": -110.0}, "energy_without_thermal_terms_by_ωB97M-V_kJ_per_mol": -176.1, "centre": "In6", "centre's_charge": 1.64, "centre's_neighbours": [{"atoms": "In6–O5", "group": "OH₂(Sn), which leaves", "length_ang": 2.665, "bond_order": 0.1, "charge": -0.71, "hydrogen_bonds_accepted": 0}, {"atoms": "In6–O7", "group": "OH", "length_ang": 2.086, "bond_order": 0.52, "charge": -0.98, "hydrogen_bonds_accepted": 1, "angle_from_the_leaving_atom": 66}, {"atoms": "In6–O8", "group": "OH₂", "length_ang": 2.232, "bond_order": 0.3, "charge": -0.76, "hydrogen_bonds_accepted": 0, "angle_from_the_leaving_atom": 86}, {"atoms": "In6–O9", "group": "OH₂", "length_ang": 2.189, "bond_order": 0.34, "charge": -0.76, "hydrogen_bonds_accepted": 0, "angle_from_the_leaving_atom": 80}, {"atoms": "In6–F10", "group": "F", "length_ang": 2.102, "bond_order": 0.39, "charge": -0.68, "hydrogen_bonds_accepted": 1, "angle_from_the_leaving_atom": 86}, {"atoms": "In6–F11", "group": "F", "length_ang": 2.05, "bond_order": 0.46, "charge": -0.72, "hydrogen_bonds_accepted": 0, "angle_from_the_leaving_atom": 178}]}, "the products' complex"], "barrier_at_25_C_kJ_per_mol": {"ωB97M-V": 54.5, "PBE0-D3(BJ)": 52.1, "r²SCAN-D4": 53.9, "LC-ωPBE-D3(BJ)": 55.5, "ωB97M-V in C-PCM": 63.6}}, "net_reaction": {"about": "That bond's reaction with the neutral reagent, between separate molecules in the continuum with no explicit water, each at 1 mol/L but for water, which is pure. Against eight measured equilibria, ωB97M-V's net reactions are 28 kJ/mol (109%) too favourable for the four in which HF replaces a borate's OH, and 6 (47%) off on average for the rest. Against the NBS tables (Wagman et al., J. Phys. Chem. Ref. Data 11, Suppl. 2, 1982), ωB97M-V in SMD hydrates a lone HF 14 kJ/mol (43%) too weakly, and a water 4 kJ/mol (16%) too strongly, which by itself makes the side with HF too high.", "smiles": "F + [OH][In]([OH])(<-[OH2])[O][Sn]([OH])([OH])[OH] >> [OH][In]([OH])(<-[OH2])[F] + [OH][Sn]([OH])([OH])[OH]", "free_energy_at_25_C_kJ_per_mol": {"ωB97M-V": -43.4, "PBE0-D3(BJ)": -39.4, "r²SCAN-D4": -41.5, "LC-ωPBE-D3(BJ)": -44.3, "CCSD(T)": -36.9, "ωB97M-V in C-PCM": -36.3}, "energy_without_thermal_terms_by_ωB97M-V_kJ_per_mol": -18.6}, "other_saddles_or_held_points": {"about": "These are the structures' own B3LYP-D4 energies, with no thermal terms, above the reactants' complex. None is on the paths above.", "list": [{"between": ["the products' complex", "intermediate 1"], "is_a_saddle": false, "energy_kJ_per_mol": 24.3, "changing_bonds_ang": ["O–In 3.68"]}]}, "starts_in_the_search": 10118, "series": ["In(OH)₂(H₂O) bound to a metal through O, in which what changes is the group that leaves", "In(OH)₂(H₂O)–OSn(OH)₃ with each etchant"], "structures_ang": {"the separate cluster": ["O 2.135 0.627 2.503", "In 0.316 -0.018 1.835", "O -1.032 -0.760 3.182", "O 0.867 -1.789 0.595", "O -0.501 1.229 0.406", "Sn -0.664 0.874 -1.496", "O 0.386 2.025 -2.724", "O -2.467 1.193 -2.258", "O -0.155 -1.062 -1.714", "H 2.230 0.404 3.443", "H -1.922 -0.691 2.802", "H 0.567 -1.637 -0.353", "H 1.827 -1.939 0.563", "H 1.318 2.087 -2.452", "H -3.153 0.721 -1.757", "H 0.247 -1.264 -2.576"], "the reactants' complex": ["O -2.125 -0.050 -0.550", "Sn -0.608 0.045 -1.962", "O -1.729 1.168 -3.253", "O 1.095 0.333 -3.059", "O 0.641 -1.016 -0.533", "In 0.553 -1.030 1.580", "O -0.320 0.722 2.518", "O -1.527 -1.737 1.239", "O 1.048 -2.603 2.786", "F -1.592 2.141 0.993", "F 2.358 1.887 0.032", "O 2.473 0.083 1.663", "O -1.153 -1.743 -2.797", "O 0.063 1.888 -0.955", "H -2.121 0.767 -0.002", "H -2.655 1.170 -2.969", "H -0.871 1.345 1.880", "H 0.349 1.282 2.945", "H -2.106 -1.644 2.012", "H 1.563 -0.955 -0.833", "H 1.935 -2.464 3.151", "H 3.234 -0.481 1.452", "H 2.464 0.860 0.956", "H 1.010 1.870 -0.569", "H -0.724 -2.474 -2.327", "H -1.885 -1.092 0.509", "H 1.178 -0.373 -3.718", "H -0.548 2.102 -0.190"], "saddle 1": ["O 1.331 1.765 -1.450", "Sn -0.081 2.155 0.005", "O 1.473 1.382 1.425", "O 0.718 4.021 0.271", "O -0.667 0.099 -0.066", "In 0.500 -1.674 -0.230", "O 1.968 -1.085 1.140", "O -1.441 2.593 -1.461", "O 0.602 -3.490 -1.177", "F -2.996 -2.943 0.111", "F -2.104 -1.661 -1.564", "O 1.383 -0.718 -2.067", "O -1.314 2.418 1.619", "O -0.805 -2.581 1.418", "H 2.200 2.115 -1.199", "H 1.210 1.522 2.350", "H 0.225 -4.169 -0.598", "H 2.859 -1.224 0.783", "H -2.296 2.815 -1.062", "H -1.447 -0.046 -0.632", "H -2.568 -2.284 -0.784", "H 2.282 -1.020 -2.273", "H 1.439 0.286 -1.868", "H -1.708 -2.768 1.025", "H -1.801 1.598 1.796", "H -0.955 -1.954 2.144", "H 0.278 4.472 1.008", "H 1.715 0.374 1.334"], "intermediate 1": ["O 2.412 -0.518 0.665", "Sn 1.119 0.250 2.134", "O -0.250 1.037 3.459", "O 2.201 2.006 2.181", "O -0.040 1.096 0.507", "In -0.536 0.293 -1.416", "O -1.220 -0.767 -3.268", "O -1.190 -1.531 -0.350", "O 1.440 -0.677 -1.646", "F 0.016 1.954 -2.506", "F -3.591 -0.068 -3.319", "O -0.022 -1.492 1.880", "O -2.647 1.032 -1.305", "O 2.148 -0.681 3.659", "H 2.801 -1.355 0.962", "H -0.944 1.506 2.973", "H 2.977 1.922 1.606", "H -2.214 -0.527 -3.407", "H -0.958 -2.347 -0.820", "H -3.159 0.618 -2.096", "H 1.899 -0.637 -0.707", "H 0.163 2.043 0.440", "H -0.746 -0.471 -4.061", "H -3.096 0.737 -0.497", "H -0.723 -1.571 0.583", "H -0.676 -1.565 2.591", "H 2.024 -0.210 -2.264", "H 2.811 -0.074 4.023"], "saddle 2": ["O 0.614 0.462 2.253", "Sn 0.211 -1.433 1.466", "O -0.229 -3.226 0.536", "O -1.637 -1.308 2.379", "O -0.661 -0.413 -0.245", "In -0.054 1.319 -1.310", "O 0.124 0.029 -3.230", "O -2.061 2.339 -0.721", "O 2.080 0.636 -1.178", "F 0.363 2.948 -2.468", "F -2.130 0.956 -2.774", "O 2.045 -1.296 0.464", "O 0.588 2.367 0.580", "O 1.148 -2.407 3.022", "H 1.427 0.444 2.781", "H -0.610 -3.053 -0.338", "H -2.144 -2.109 2.176", "H 0.260 -0.910 -3.022", "H -2.484 1.878 -1.500", "H -0.065 3.020 0.878", "H 2.119 -0.160 -0.516", "H -1.628 -0.461 -0.187", "H -0.856 0.150 -3.371", "H 0.618 1.631 1.308", "H -2.448 1.944 0.078", "H 2.231 -2.127 0.001", "H 2.661 1.320 -0.808", "H 0.519 -2.542 3.747"], "intermediate 2": ["O 0.669 -1.881 1.710", "Sn 0.691 -1.686 -0.372", "O 2.009 -0.073 -0.109", "O -0.567 -3.285 -0.674", "O -1.031 -0.455 0.007", "In -1.309 1.292 1.245", "O 0.797 1.918 0.854", "O -1.711 2.450 -0.651", "O -0.621 -0.038 2.902", "F -1.433 2.956 2.465", "F -3.318 0.858 1.506", "O -0.285 1.459 -2.633", "O 0.561 -1.044 -2.355", "O 2.245 -3.007 -0.652", "H 1.562 -2.033 2.055", "H 2.391 0.183 -0.963", "H -1.485 -3.014 -0.519", "H 1.256 2.201 1.660", "H -1.175 2.070 -1.419", "H 1.338 1.122 0.465", "H -0.056 0.416 3.547", "H -1.509 -0.329 -0.827", "H 0.031 0.511 -2.522", "H 0.035 -1.666 -2.880", "H -2.641 2.412 -0.929", "H 0.518 1.983 -2.771", "H -0.050 -0.792 2.483", "H 3.087 -2.528 -0.624"], "saddle 3": ["O 2.088 -0.346 0.918", "Sn 1.555 1.093 -0.497", "O 0.857 -0.600 -1.812", "O 3.400 0.787 -1.346", "O -0.305 1.016 0.392", "In -1.547 -1.725 0.986", "O -1.223 -0.086 2.429", "O 0.544 -2.258 1.473", "O -1.042 -2.091 -0.994", "F -3.375 -0.826 0.495", "F -2.331 -3.254 2.083", "O 2.201 2.685 0.633", "O -2.710 1.256 -1.040", "O 0.857 2.222 -2.074", "H -2.617 0.936 -1.949", "H 0.089 -1.197 -1.468", "H 3.491 1.350 -2.130", "H -2.048 0.327 2.734", "H 1.201 -1.480 1.242", "H -0.811 0.546 1.718", "H -1.809 -1.925 -1.564", "H 1.479 3.006 1.194", "H 2.998 -0.648 0.779", "H -3.039 0.478 -0.528", "H -1.055 1.212 -0.212", "H 0.663 -2.441 2.419", "H 1.584 -1.196 -2.051", "H 0.906 3.159 -1.832"], "the products' complex": ["O 1.759 0.315 0.622", "Sn 1.404 1.557 -1.036", "O 0.564 -0.117 -2.003", "O 3.293 1.036 -1.721", "O -0.497 1.942 -0.232", "In -1.720 -1.723 0.855", "O -1.666 0.415 1.370", "O 0.453 -1.740 1.177", "O -1.526 -1.278 -1.286", "F -1.623 -3.769 0.590", "F -3.781 -1.655 0.778", "O 2.086 3.206 0.013", "O -1.872 -2.013 3.130", "O 0.981 2.746 -2.684", "H -1.055 -2.373 3.515", "H -0.639 -0.787 -1.573", "H 3.442 1.454 -2.583", "H -1.268 0.583 2.239", "H 0.898 -2.475 0.727", "H -1.170 1.041 0.686", "H -2.261 -0.745 -1.628", "H 3.045 3.283 -0.103", "H 1.949 0.836 1.416", "H -2.576 -2.629 3.395", "H -1.101 2.304 -0.897", "H 0.986 -0.864 0.934", "H 1.247 -0.736 -2.301", "H 0.645 2.186 -3.400"], "saddle 4": ["O 1.410 0.258 2.737", "Sn -0.181 -0.673 1.820", "O -0.220 -2.145 3.246", "O 1.078 -1.699 0.510", "O -0.111 0.916 0.176", "In -0.603 0.669 -2.094", "O -2.399 -0.447 -1.378", "O 0.446 -1.294 -1.918", "O 1.261 1.630 -2.521", "F -1.647 2.453 -1.915", "F -1.142 0.268 -4.056", "O -1.593 0.585 2.622", "O 2.076 1.856 -0.211", "O -1.769 -1.560 0.819", "H 2.768 1.210 0.003", "H 1.804 1.063 -3.090", "H 0.726 -1.482 -0.941", "H -3.162 0.134 -1.228", "H 2.003 -1.463 0.678", "H -1.560 -2.479 0.595", "H 1.887 1.787 -1.270", "H -1.161 1.201 3.233", "H 1.597 1.123 2.344", "H 1.010 1.387 0.102", "H -2.186 -0.896 -0.472", "H -0.690 1.631 0.491", "H 0.474 -1.994 3.906", "H -0.115 -2.039 -2.188"], "intermediate 3": ["O 1.528 0.327 2.618", "Sn -0.100 -0.690 1.914", "O -0.162 -2.158 3.330", "O 1.139 -1.635 0.554", "O -0.093 0.992 0.136", "In -0.665 0.633 -2.166", "O -2.435 -0.332 -1.225", "O 0.245 -1.388 -1.834", "O 1.181 1.496 -2.709", "F -1.331 0.070 -4.048", "F -1.679 2.439 -2.044", "O -1.367 0.699 2.716", "O 2.259 1.943 -0.379", "O -1.705 -1.524 0.903", "H 2.956 1.301 -0.178", "H 1.666 0.885 -3.285", "H 2.049 -1.306 0.629", "H -3.116 0.318 -0.988", "H 0.969 -1.557 -2.457", "H -1.513 -2.439 0.643", "H 2.000 1.778 -1.343", "H -2.282 0.384 2.659", "H 1.251 1.011 3.248", "H 0.847 1.383 0.086", "H -2.169 -0.808 -0.350", "H -0.660 1.703 0.484", "H 0.546 -2.031 3.980", "H 0.644 -1.492 -0.894"], "saddle 5": ["O 2.105 -0.139 1.037", "Sn 1.527 1.022 -0.589", "O 1.198 -0.772 -1.601", "O 3.475 1.213 -1.205", "O -0.557 0.712 0.201", "In -1.484 -1.655 1.001", "O -1.541 -0.191 2.485", "O 0.623 -2.137 1.556", "O -0.826 -2.153 -1.026", "F -3.316 -1.046 0.169", "F -2.145 -3.502 1.596", "O 1.468 2.723 0.570", "O -2.815 1.239 -1.034", "O 0.621 1.917 -2.195", "H -3.345 1.964 -0.669", "H 0.010 -1.579 -1.288", "H 3.508 1.678 -2.056", "H -0.951 -0.438 3.213", "H 2.225 0.415 1.824", "H -0.753 0.800 1.168", "H -1.506 -1.979 -1.696", "H 2.341 3.144 0.559", "H 0.981 -2.890 1.058", "H -3.165 0.413 -0.612", "H -1.346 1.074 -0.305", "H 1.244 -1.334 1.355", "H 1.972 -1.351 -1.525", "H 0.453 2.849 -1.986"]}, "run_times": ["search by a learned potential (OrbMol-v2) plus a model of solvation (28 atoms): 800 s on 32 vCPUs (AMD EPYC).", "convergence of saddles, with the descents to their ends, by B3LYP-D4 in C-PCM water, in PySCF, 10 runs (28 atoms): 519 to 1,414 s each on 16 vCPUs (AMD EPYC, Intel Xeon).", "relaxation of the lowest candidates by B3LYP-D4 in C-PCM water, in PySCF, 10 runs (28 atoms): 265 to 758 s each on 16 vCPUs (AMD EPYC, Intel Xeon).", "search by a learned potential (OrbMol-v2) plus a model of solvation, 6 runs (12 to 28 atoms): 138 to 2,051 s each on 16 vCPUs (AMD EPYC, Intel Xeon).", "vibrations by B3LYP-D4 in C-PCM water, in PySCF, 10 runs (28 atoms): 628 to 1,126 s each on 32 vCPUs (AMD EPYC, Intel Xeon).", "def2-TZVPD single points in PySCF, in four functionals in SMD water, and in ωB97M-V also in C-PCM and a vacuum, 18 runs (28 atoms): 797 to 1,296 s each on 8 vCPUs (AMD EPYC, Intel Xeon).", "relaxation of the lowest candidates by B3LYP-D4 in C-PCM water, in PySCF (16 atoms): 409 s on 8 vCPUs (Intel Xeon).", "vibrations by B3LYP-D4 in C-PCM water, in PySCF (16 atoms): 333 s on 16 vCPUs (AMD EPYC).", "relaxation of the lowest candidates by B3LYP-D4 in C-PCM water, in PySCF, 8 runs (2 to 12 atoms): 12 to 130 s each on 4 vCPUs (AMD EPYC, Intel Xeon).", "vibrations by B3LYP-D4 in C-PCM water, in PySCF, 6 runs (2 to 12 atoms): 7 to 189 s each on 4 vCPUs (AMD EPYC, Intel Xeon).", "def2-TZVPD single points in PySCF, in four functionals in SMD water, and in ωB97M-V also in C-PCM and a vacuum, 6 runs (2 to 16 atoms): 11 to 436 s each on 4 vCPUs (AMD EPYC, Intel Xeon).", "search by a learned potential (OrbMol-v2) plus a model of solvation, 3 runs (2 to 9 atoms): 11 to 143 s each on 4 vCPUs (AMD EPYC)."]}